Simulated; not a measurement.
{"formula": "CaCuHg2F8", "space_group": "P-1", "property": "magnetic ground state among collinear orders", "method": {"name": "r²SCAN+U (U = 3 eV on Cu)", "program": "dft", "known_error": "It can choose the wrong order, or give one to a crystal that really has none, and on three antiferromagnets of divalent Cu in our tests, r²SCAN with a U made the strongest coupling 1.3 to 1.9 times the measured one. Its competing phases and elements may have used any of our builds. Put on one zero, their energies agreed within 0.13 meV per atom in nine of ten, but about one magnetic run in fifty ended in another state."}, "notes": ["The moments are spins alone, and a site's is that within a sphere whose radius is about 0.4 of its atom's shortest bond.", "A label such as F2 counts that element's sites, in the structure's order.", "The values with spin–orbit coupling rest on a further run, with no atom moved and the spins started along c. All the others leave it out.", "In our tests on five chlorides and bromides, the gap in r²SCAN with a U was up to 1.5 eV too narrow. We have tested no fluoride, whose gap may be several eV too narrow."], "caution": "Some of these results are doubtful; see the notes after them.", "structure": {"cell": {"a": 3.88, "b": 5.453, "c": 7.747, "alpha": 84.33, "beta": 89.11, "gamma": 85.9}, "sites": [["Ca", "1a", 0, 0, 0], ["Cu", "1b", 0, 0, 0.5], ["Hg", "2i", 0.491, 0.4718, 0.2563], ["F", "2i", 0.032, 0.3132, 0.7725], ["F", "2i", 0.0441, 0.1657, 0.2754], ["F", "2i", 0.4041, 0.7718, 0.479], ["F", "2i", 0.4979, 0.7593, 0.9804]], "relaxed_in": "r²SCAN+U (U = 3 eV on Cu)", "starting_structure": "a calculated one from the Alexandria database"}, "values": {"magnetic_order": "ferromagnetic", "kind_of_order_is_decided_in_this_method": false, "net_moment_μB_per_formula_unit": 1.0, "magnetisation_T": 0.072, "site_moments_μB": {"Cu": 0.79, "F2": 0.05, "F3": 0.05}, "with_spin_orbit": {"sizes_of_spin_moments_μB": {"Cu": 0.79}, "net_spin_moment_μB_per_formula_unit": 1.0}, "without_it_on_the_same_k_points": {"sizes_of_spin_moments_μB": {"Cu": 0.79}, "net_spin_moment_μB_per_formula_unit": 1.0}, "list_of_orders": [{"order": "spins opposed in none of the Cu–Cu pairs at 3.88 Å, all at 5.45 Å and all at 7.75 Å", "energy_meV_per_magnetic_atom": -0.1}, {"order": "spins opposed in none of the Cu–Cu pairs at 3.88 Å, all at 5.45 Å and none at 7.75 Å", "energy_meV_per_magnetic_atom": 0.0}, {"order": "spins opposed in none of the Cu–Cu pairs at 3.88 Å, none at 5.45 Å and all at 7.75 Å", "energy_meV_per_magnetic_atom": 0.0}, {"order": "parallel spins", "energy_meV_per_magnetic_atom": 0}, {"order": "spins opposed in all of the Cu–Cu pairs at 3.88 Å, none at 5.45 Å and all at 7.75 Å", "energy_meV_per_magnetic_atom": 0.3}]}, "ground_state": {"method": "r²SCAN+U", "program": "dft", "energy_above_hull_meV_per_atom": 38}, "notes_on_the_results": {"notes": ["By their coarse meshes of k-points, the list's energies can be several meV off.", "The lowest orders that were compared lie within 1 meV per magnetic atom of each other, so in this method the crystal would order only below about 10 K, if at all, unless other pairs of spins couple more strongly.", "The magnetic order is undecided, since the lowest states are too close to rank with confidence. One of them has opposed spins and no net moment, and the values are for another.", "No state is clearly lower than this one, of those found from nine collinear starts. The list's distances and energies, per Cu, are from rougher runs with fewer k-points, on the structure relaxed from parallel spins. With the full k-points, and relaxed only where that promised a gain, the best other state lies 0.1 meV per Cu lower. That is so slight that parallel spins are shown by convention. The gap depends on the order: in r²SCAN+U and on the same k-points, another state, with opposed spins and no net moment, has a gap that is 0.09 eV wider. The list leaves out further states, from +0.3 up.", "The electrons with a U may settle in several states, and this is the lowest that a search found in this cell."]}}